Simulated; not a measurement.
{"formula": "La2AuGa4Al3", "space_group": "P-4m2", "property": "Mössbauer parameters", "of": {"nucleus": "197Au"}, "method": {"name": "r²SCAN", "program": "dft", "known_error": "Those of linear gold(I) were 11 to 38% too small, and those of square-planar gold(III) up to 1.9 mm/s off, most of all where the measured one is near zero."}, "notes": ["Spin–orbit coupling is left out, which can move the gradients at and beside Au. In our tests it moved some heavy elements' by next to nothing, and Bi's in Bi₂Se₃ by over half.", "The line was fitted to shifts from −1.47 to +2.45 mm/s, so one outside that range may be further off."], "values": {"sites": {"Au": {"isomer_shift_mm_per_s": null, "quadrupole_splitting_mm_per_s": -1.31, "Vzz_1e21_V_per_m2": -12.4, "asymmetry": 0, "Vzz_axis": "along c"}}}, "structure": {"cell": {"a": 4.378, "c": 10.68}, "sites": [["La", "2g", 0, 0.5, 0.2512], ["Au", "1a", 0, 0, 0], ["Ga", "1c", 0.5, 0.5, 0.5], ["Ga", "1d", 0, 0, 0.5], ["Ga", "2g", 0, 0.5, 0.8641], ["Al", "1b", 0.5, 0.5, 0], ["Al", "2g", 0, 0.5, 0.6305]], "relaxed_in": "r²SCAN", "starting_structure": "a calculated one from the Alexandria database"}, "ground_state": {"method": "r²SCAN", "program": "dft", "energy_above_hull_meV_per_atom": 73, "magnetic_order": "none"}, "notes_on_the_results": {"notes": ["The parameters are for atoms at rest. Velocities are for the γ ray of 77.3 keV. The splitting has the sign of eQVzz, for the ground level's tabulated quadrupole moment Q of +547 mb (Stone, IAEA, INDC(NDS)-0833, 2021).", "At Au the isomer shift comes out as +2.65 mm/s.", "By Löwdin's projections in the DFT code, Au's d orbitals hold 9.56 electrons, and dxy + dx²−y² − (dxz + dyz)/2 − dz² is +0.01, with z along the axis of Vzz. These counts move charge from anions to cations, so they compare only between sites with like neighbours, and to about 0.03 electron. A positive imbalance makes Vzz more positive, but uneven p orbitals, which aren't counted, often outweigh it.", "The isomer shift is against a source in Pt, from the density at the nucleus by a straight line that is fitted to the measured shifts of 12 sites. It misses those by nearly a fifth of their range, so the shift isn't given as a value."]}, "run_times": {"this_property": ["r²SCAN single point with electric field gradients (10 atoms, 1,960 k-points): 2.7 min on 4 vCPUs (Intel Xeon).", "r²SCAN single point with electric field gradients on a coarser k-mesh as a check (10 atoms, 968 k-points): 38 s on 4 vCPUs (Intel Xeon).", "r²SCAN single point (10 atoms, 432 k-points): 36 s on 4 vCPUs (AMD EPYC).", "Together these used 16 vCPU-minutes."]}}